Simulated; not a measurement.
{"formula": "Fe7C3", "space_group": "Pnma", "property": "the elastic constants, and the bulk, shear and Young's moduli", "method": {"name": "small strains, starting from the crystal as relaxed in optB86b-vdW", "program": "VASP 6.6.1", "run_in": "optB86b-vdW", "as_run": ["VASP strained the relaxed crystal, in optB86b-vdW."], "in_general": "The cell is strained slightly along each independent direction, its atoms are relaxed, and the elastic constants are read from the stresses, in the ground state's own method and magnetic order. The moduli are Hill's means for a dense polycrystal at 0 K. They say how a perfect crystal gives at first, and nothing of when it yields or breaks. Our DFT code, VASP or ABINIT gives the forces and stresses, and our own scripts fit the constants to them. Outside our DFT code they also relax the atoms, and they correct VASP's stress for its cutoff."}, "notes": ["VASP strained the relaxed crystal, in optB86b-vdW."], "structure": {"cell": {"a": 4.485, "b": 6.806, "c": 11.646}, "sites": [["Fe", "4c", 0.079, 0.25, 0.1276], ["Fe", "4c", 0.2732, 0.25, 0.912], ["Fe", "4c", 0.2913, 0.25, 0.699], ["Fe", "8d", 0.0613, 0.0639, 0.3083], ["Fe", "8d", 0.249, 0.5661, 0.0156], ["C", "4c", 0.4689, 0.25, 0.062], ["C", "8d", 0.0409, 0.0267, 0.8529]], "relaxed_in": "optB86b-vdW", "starting_structure": "a calculated one from the Materials Project"}, "values": {"bulk_modulus_in_GPa": null, "shear_modulus_in_GPa": null, "Young's_modulus_in_GPa": null}, "notes_on_the_results": {"notes": ["Stiffness: no result. A strained cell's calculation didn't finish."]}, "run_times": {"this_calculation": ["The learned potential PET-OMat, finite-difference Hessian to precondition DFT's relaxation, 6 runs (40 atoms): 20 to 22 s each on 4 vCPUs (AMD EPYC), summing to 2.1 min.", "VASP, optB86b-vdW relaxation in a fixed cell for the elastic constants, 5 runs (40 atoms, 308 k-points, spin-polarised): from 9.1 h (4 steps) to 20 h (7 steps) on 32 vCPUs (AMD EPYC), summing to 71 h.", "VASP, optB86b-vdW relaxation in a fixed cell for the elastic constants, unfinished (40 atoms, 308 k-points, spin-polarised): 20 h on 32 vCPUs (AMD EPYC).", "Together these used 2904 vCPU-hours."]}}